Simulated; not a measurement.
{"formula": "Ba2CuGeSi2", "space_group": "Fmmm", "property": "Bader charges", "method": {"name": "r²SCAN, with Bader's analysis of the density", "program": "our DFT code", "known_error": "In our tests on over 100 crystals, our DFT code's and VASP's mean charges of an element differed by 0.01 e in the median, and by about 0.3 e at most, in perchlorates, where our DFT code's match a calculation with all the electrons."}, "notes": ["A Bader charge is not an oxidation state: in a salt it's usually smaller, and in an alloy it also counts how the atoms share the space.", "Our own script averages the atoms' charges, and gives any maximum of the density on a bond between two like atoms of a non-metal or metalloid to those atoms.", "Electrons between the atoms, as in an electride, count as an atom's unless the density has a maximum there."], "structure": {"cell": {"a": 8.423, "b": 10.049, "c": 14.591}, "sites": [["Ba", "8f", 0.25, 0.25, 0.25], ["Ba", "8h", 0, 0.2428, 0], ["Cu", "8i", 0, 0, 0.3382], ["Ge", "8i", 0, 0, 0.1671], ["Si", "16n", 0.2447, 0, 0.418]], "relaxed_in": "r²SCAN", "starting_structure": "a calculated one from the Open Quantum Materials Database"}, "values": {"mean_charges_e": {"Ba": 1.23, "Cu": -0.35, "Ge": -0.88, "Si": -0.61}, "mean_basin_volumes_Å3": {"Ba": 27.8, "Cu": 20.3, "Ge": 27.7, "Si": 25.4}}, "ground_state": {"method": "r²SCAN", "program": "our DFT code", "energy_above_hull_meV_per_atom": 1, "magnetic_order": "none"}, "run_times": {"this_property": ["Our DFT code, r²SCAN single point with Bader charges (12 atoms, 288 k-points): 15 s on 16 vCPUs (AMD EPYC)."]}}